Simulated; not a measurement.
{"formula": "C6H16Cl2P2Sn", "space_group": "P-1", "property": "effective masses", "method": {"name": "r²SCAN+rVV10 without spin–orbit coupling or phonons, as the bare bands' conductivity masses, averaged over each edge's carriers at 300 K", "program": "The DFT code and BoltzTraP2 26.3.1"}, "notes": ["A carrier's mass is the harmonic mean over directions.", "The distance to the next band is the least at one k-point, among the states within 0.1 eV of the edge.", "Spin–orbit coupling on its heavy atoms can change the masses markedly.", "Coordinates of k are in the reciprocal axes of the conventional cell.", "The remaining notes are on the crystal's structure and ground state.", "In a crystal of molecules, the gap in r²SCAN+rVV10 was typically 35 to 45% narrower than by G₀W₀ in our tests."], "caution": "Some of these results are doubtful; see the notes after them.", "structure": {"cell": {"a": 7.326, "b": 7.757, "c": 11.011, "alpha": 74.75, "beta": 80.12, "gamma": 76.86}, "sites": [["Sn", "2i", 0.0157, 0.0495, 0.278], ["C", "2i", 0.0234, 0.4561, 0.7158], ["C", "2i", 0.2597, 0.6389, 0.5083], ["C", "2i", 0.2932, 0.7684, 1.0001], ["C", "2i", 0.3662, 0.5463, 0.7609], ["C", "2i", 0.4311, 0.0558, 0.8082], ["C", "2i", 0.4672, 0.699, 0.7595], ["P", "2i", 0.1618, 0.6332, 0.6715], ["P", "2i", 0.3059, 0.872, 0.8316], ["H", "2i", 0.0023, 0.5831, 0.1811], ["H", "2i", 0.0992, 0.3395, 0.6775], ["H", "2i", 0.1109, 0.4907, 0.3234], ["H", "2i", 0.1461, 0.6949, 0.4487], ["H", "2i", 0.2007, 0.8632, 0.0523], ["H", "2i", 0.2351, 0.6449, 0.02], ["H", "2i", 0.3126, 0.4824, 0.8576], ["H", "2i", 0.3234, 0.5004, 0.4991], ["H", "2i", 0.3454, 0.1562, 0.8585], ["H", "2i", 0.3633, 0.7276, 0.4799], ["H", "2i", 0.4352, 0.7372, 0.0285], ["H", "2i", 0.4101, 0.352, 0.1876], ["H", "2i", 0.4618, 0.4393, 0.7206], ["H", "2i", 0.434, 0.9977, 0.1533], ["H", "2i", 0.4541, 0.116, 0.7069], ["H", "2i", 0.4831, 0.2331, 0.337], ["Cl", "2i", 0.1453, 0.2733, 0.0621], ["Cl", "2i", 0.2257, 0.0976, 0.5209]], "relaxed_in": "r²SCAN+rVV10", "starting_structure": "a measured one from the Crystallography Open Database"}, "values": {"electron_mass_mₑ": 1.6, "electron_masses_by_direction_mₑ": {"at 17° from [1−1−1]": 0.9, "at 18° from [01−1]": 2.1, "at 16° from a": 3.3}, "electron_density_of_states_mass_mₑ": 2.3, "effective_density_of_conduction_states_at_300_K_per_cm3": 9e+19, "conduction_bottom_at": "near k = (0.17, 0.17, −0.11)", "distance_to_the_next_conduction_band_eV": 0.08, "hole_mass_mₑ": 4.0, "hole_masses_by_direction_mₑ": {"at 5° from [11−1]": 1.9, "at 26° from [1−10]": 5.4, "at 7° from [011]": 22}, "hole_density_of_states_mass_mₑ": 5.5, "effective_density_of_valence_states_at_300_K_per_cm3": 3.3e+20, "valence_top_at": "near k = (0.09, 0.13, 0.24)", "distance_to_the_next_valence_band_eV": 0.01}, "ground_state": {"method": "r²SCAN+rVV10", "program": "dft", "energy_above_hull_meV_per_atom": 18, "magnetic_order": "none"}, "notes_on_the_results": {"notes": ["HSE06 puts the valence top at Γ, so the holes' masses may differ from these."], "on_the_method": {"known_error": "We have no test on crystals of molecules or on bands as narrow as its holes', whose masses depend strongly on the functional, and whose real carriers often hop as small polarons."}}, "run_times": {"this_property": ["r²SCAN+rVV10 single point with band energies, 6 runs (54 atoms, 18 k-points): from 7 s (bands at 2 k-points) to 41 s (bands at 320 k-points) on 16 vCPUs (AMD EPYC), summing to 2.2 min.", "BoltzTraP2, band interpolation and Boltzmann transport (54 atoms, 5 bands, 547 irreducible k-points): 5 s on 4 vCPUs (AMD EPYC).", "Together these used 36 vCPU-minutes."]}}